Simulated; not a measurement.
{"formula": "HgP2", "space_group": "Pna2_1", "property": "shifts of the vibrations at Γ with pressure", "method": {"name": "harmonic modes at Γ, from force constants by perturbation theory in r²SCAN, in cells with 2% less and more volume, with the shape and atoms relaxed", "program": "The DFT code, with our own scripts for the modes and their slopes", "known_error": "In our tests on 14 insulators without moments, half of 62 measured slopes, all under 10 cm⁻¹ per GPa, were met within 0.4, and nine in ten within 1.1."}, "notes": ["A Grüneisen parameter is −d ln ν/d ln V, and a slope is that times the frequency over the bulk modulus, both at zero pressure and 0 K.", "Under 50 cm⁻¹ neither a Grüneisen parameter nor a slope counts as a value, since a small error in the forces can change them much.", "In our tests, two codes' Grüneisen parameters differed by up to 0.15 for lines above 170 cm⁻¹, and mostly by up to 0.4 for those from 90 to 150, and none under 90 was compared. For a line near 90 cm⁻¹ that pressure softens fast, they were −5.9 and −4.4.", "Polar modes are taken at their transverse frequencies.", "The values leave out spin–orbit coupling.", "The remaining notes are on the crystal's structure and ground state.", "The gap in r²SCAN is typically 20 to 30% too narrow, by our tests."], "structure": {"cell": {"a": 9.863, "b": 5.447, "c": 5.154}, "sites": [["Hg", "4a", 0.1582, 0.1092, 0], ["P", "4a", 0.0082, 0.7289, 0.1547], ["P", "4a", 0.1195, 0.437, 0.3492]], "relaxed_in": "r²SCAN", "starting_structure": "a calculated one from the Open Quantum Materials Database"}, "values": {"highest_mode_slope_cm-1_per_GPa": 6.8, "highest_mode_gruneisen_parameter": 0.91, "least_gruneisen_parameter_of_modes_from_50_cm-1": 0.0, "modes": [{"frequency_cm-1": 41, "symmetry": "A2", "allowed_in": "Raman", "gruneisen_parameter": null, "slope_cm-1_per_GPa": null, "kinetic_energy_and_motion": "Hg 94%"}, {"frequency_cm-1": 42, "symmetry": "B1", "allowed_in": "Raman and infrared", "gruneisen_parameter": null, "slope_cm-1_per_GPa": null, "kinetic_energy_and_motion": "Hg 87%"}, {"frequency_cm-1": 43, "symmetry": "A1", "allowed_in": "Raman and infrared", "gruneisen_parameter": null, "slope_cm-1_per_GPa": null, "kinetic_energy_and_motion": "Hg 98%"}, {"frequency_cm-1": 45, "symmetry": "B2", "allowed_in": "Raman and infrared", "gruneisen_parameter": null, "slope_cm-1_per_GPa": null, "kinetic_energy_and_motion": "Hg 93%"}, {"frequency_cm-1": 46, "symmetry": "A2", "allowed_in": "Raman", "gruneisen_parameter": null, "slope_cm-1_per_GPa": null, "kinetic_energy_and_motion": "Hg 96%"}, {"frequency_cm-1": 51, "symmetry": "B1", "allowed_in": "Raman and infrared", "gruneisen_parameter": 1.0, "slope_cm-1_per_GPa": 0.8, "kinetic_energy_and_motion": "Hg 94%"}, {"frequency_cm-1": 51, "symmetry": "B2", "allowed_in": "Raman and infrared", "gruneisen_parameter": 2.3, "slope_cm-1_per_GPa": 1.9, "kinetic_energy_and_motion": "Hg 96%"}, {"frequency_cm-1": 62, "symmetry": "A1", "allowed_in": "Raman and infrared", "gruneisen_parameter": 1.2, "slope_cm-1_per_GPa": 1.2, "kinetic_energy_and_motion": "Hg 95%"}, {"frequency_cm-1": 94, "symmetry": "A2", "allowed_in": "Raman", "gruneisen_parameter": 1.4, "slope_cm-1_per_GPa": 2.1, "kinetic_energy_and_motion": "Hg 87%"}, {"frequency_cm-1": 104, "symmetry": "A1", "allowed_in": "Raman and infrared", "gruneisen_parameter": 1.3, "slope_cm-1_per_GPa": 2.1, "kinetic_energy_and_motion": "P 80%, Hg 20%"}, {"frequency_cm-1": 109, "symmetry": "A2", "allowed_in": "Raman", "gruneisen_parameter": 0.0, "slope_cm-1_per_GPa": 0.0, "kinetic_energy_and_motion": "P 87%"}, {"frequency_cm-1": 148, "symmetry": "B2", "allowed_in": "Raman and infrared", "gruneisen_parameter": 1.7, "slope_cm-1_per_GPa": 4.0, "kinetic_energy_and_motion": "P 75%, Hg 25%"}, {"frequency_cm-1": 155, "symmetry": "B1", "allowed_in": "Raman and infrared", "gruneisen_parameter": 2.3, "slope_cm-1_per_GPa": 5.6, "kinetic_energy_and_motion": "P 91%"}, {"frequency_cm-1": 175, "symmetry": "B1", "allowed_in": "Raman and infrared", "gruneisen_parameter": 1.78, "slope_cm-1_per_GPa": 5.0, "kinetic_energy_and_motion": "P 69%, Hg 31%"}, {"frequency_cm-1": 199, "symmetry": "B2", "allowed_in": "Raman and infrared", "gruneisen_parameter": 1.46, "slope_cm-1_per_GPa": 4.7, "kinetic_energy_and_motion": "P 98%"}, {"frequency_cm-1": 236, "symmetry": "A1", "allowed_in": "Raman and infrared", "gruneisen_parameter": 1.13, "slope_cm-1_per_GPa": 4.3, "kinetic_energy_and_motion": "P 96%"}, {"frequency_cm-1": 239, "symmetry": "A2", "allowed_in": "Raman", "gruneisen_parameter": 1.37, "slope_cm-1_per_GPa": 5.3, "kinetic_energy_and_motion": "P 95%"}, {"frequency_cm-1": 285, "symmetry": "A1", "allowed_in": "Raman and infrared", "gruneisen_parameter": 1.0, "slope_cm-1_per_GPa": 4.6, "kinetic_energy_and_motion": "P 98%"}, {"frequency_cm-1": 289, "symmetry": "B2", "allowed_in": "Raman and infrared", "gruneisen_parameter": 0.9, "slope_cm-1_per_GPa": 4.2, "kinetic_energy_and_motion": "P 97%"}, {"frequency_cm-1": 292, "symmetry": "A2", "allowed_in": "Raman", "gruneisen_parameter": 1.1, "slope_cm-1_per_GPa": 5.1, "kinetic_energy_and_motion": "P 98%"}, {"frequency_cm-1": 292, "symmetry": "B1", "allowed_in": "Raman and infrared", "gruneisen_parameter": 0.92, "slope_cm-1_per_GPa": 4.3, "kinetic_energy_and_motion": "P 97%"}, {"frequency_cm-1": 303, "symmetry": "A2", "allowed_in": "Raman", "gruneisen_parameter": 1.1, "slope_cm-1_per_GPa": 5.4, "kinetic_energy_and_motion": "P 99%"}, {"frequency_cm-1": 322, "symmetry": "B1", "allowed_in": "Raman and infrared", "gruneisen_parameter": 1.21, "slope_cm-1_per_GPa": 6.2, "kinetic_energy_and_motion": "P 99%"}, {"frequency_cm-1": 323, "symmetry": "A1", "allowed_in": "Raman and infrared", "gruneisen_parameter": 1.1, "slope_cm-1_per_GPa": 5.7, "kinetic_energy_and_motion": "P 95%"}, {"frequency_cm-1": 328, "symmetry": "B2", "allowed_in": "Raman and infrared", "gruneisen_parameter": 1.17, "slope_cm-1_per_GPa": 6.2, "kinetic_energy_and_motion": "P 95%"}, {"frequency_cm-1": 403, "symmetry": "A2", "allowed_in": "Raman", "gruneisen_parameter": 1.28, "slope_cm-1_per_GPa": 8.2, "kinetic_energy_and_motion": "P 99%; stretches P–P"}, {"frequency_cm-1": 403, "symmetry": "A1", "allowed_in": "Raman and infrared", "gruneisen_parameter": 1.33, "slope_cm-1_per_GPa": 8.6, "kinetic_energy_and_motion": "P 100%; stretches P–P"}, {"frequency_cm-1": 437, "symmetry": "B2", "allowed_in": "Raman and infrared", "gruneisen_parameter": 1.17, "slope_cm-1_per_GPa": 8.2, "kinetic_energy_and_motion": "P 100%; stretches P–P"}, {"frequency_cm-1": 440, "symmetry": "A1", "allowed_in": "Raman and infrared", "gruneisen_parameter": 1.24, "slope_cm-1_per_GPa": 8.8, "kinetic_energy_and_motion": "P 100%; stretches P–P"}, {"frequency_cm-1": 440, "symmetry": "A2", "allowed_in": "Raman", "gruneisen_parameter": 1.23, "slope_cm-1_per_GPa": 8.7, "kinetic_energy_and_motion": "P 100%; stretches P–P"}, {"frequency_cm-1": 440, "symmetry": "B1", "allowed_in": "Raman and infrared", "gruneisen_parameter": 1.2, "slope_cm-1_per_GPa": 8.4, "kinetic_energy_and_motion": "P 100%; stretches P–P"}, {"frequency_cm-1": 454, "symmetry": "B1", "allowed_in": "Raman and infrared", "gruneisen_parameter": 0.88, "slope_cm-1_per_GPa": 6.4, "kinetic_energy_and_motion": "P 100%; stretches P–P"}, {"frequency_cm-1": 462, "symmetry": "B2", "allowed_in": "Raman and infrared", "gruneisen_parameter": 0.91, "slope_cm-1_per_GPa": 6.8, "kinetic_energy_and_motion": "P 100%; stretches P–P"}], "bulk_modulus_GPa": 62, "percent_change_of_axes_for_1_percent_of_volume": {"a": 0.24, "b": 0.4, "c": 0.36}}, "ground_state": {"method": "r²SCAN", "program": "dft", "energy_above_hull_meV_per_atom": 0, "magnetic_order": "none"}, "notes_on_the_results": {"notes": ["A separate calculation of its harmonic spectrum, by frozen waves, found no imaginary mode at its own wavevectors."]}, "run_times": {"this_property": ["r²SCAN relaxation in a fixed cell, 6 runs (12 atoms, 144 k-points): from 11 s to 18 s (both of those: 4 steps) on 16 vCPUs (AMD EPYC), summing to 84 s.", "r²SCAN DFPT Γ-point phonons with their ground state, 3 runs (12 atoms, 72 k-points): 29 to 36 s each on 16 vCPUs (AMD EPYC), summing to 95 s.", "Together these used 48 vCPU-minutes."]}}